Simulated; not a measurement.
{"formula": "Fe3O4", "space_group": "Fd-3m", "property": "cell", "units": {"volume": "Å³ per atom", "a": "Å"}, "notes": ["The measured volume is a single paper's, mostly at room temperature, and other papers' can differ from it by 1 or 2%.", "A calculated cell leaves out zero-point and thermal expansion, unless its method names them.", "The starting structure is a measured one from the Crystallography Open Database, with 14 atoms in the primitive cell.", "The ground states with a U are in r²SCAN+U (U = 2.5 eV on Fe) and PBE+U (U = 3.5 eV on Fe).", "Each ground state has the lowest of a few collinear magnetic orders, which needn't be the real crystal's.", "A method without structure_from relaxed the crystal itself. Its time sums all of its runs on this crystal, with any search of magnetic orders. A method with structure_from starts from that ground state, whose runs its time leaves out, and so does one with relaxed_again_from, which then relaxes the crystal by its own method. Runs on elements and free atoms, which many crystals share, are mostly left out too. Machines differ, so like runs' times can differ severalfold. K-points are counted before symmetry."], "notes_on_several_methods": [{"methods": ["LDA", "AM05", "BLYP", "PBE", "PBEsol", "revPBE", "RPBE", "BEEF-vdW", "optB86b-vdW", "optB88-vdW", "PBE+D3", "rev-vdW-DF2", "revPBE+D3", "rVV10", "vdW-DF-cx", "vdW-DF2", "vdW-DF3-opt2", "LAK", "MS2", "r²SCAN", "r²SCAN+D3", "r²SCAN+D4", "r²SCAN+rVV10"], "note": "The ground state's runs didn't search the filling of the open d or f shell, so a state of lower energy, perhaps with a gap, may have been missed."}], "caution": "Some of these results are doubtful; see the notes after them.", "calculated": {"the local density approximation": [{"method": "LDA", "program": "our DFT code", "values": {"volume": 9.54, "a": 8.114}, "magnetic_order": "ferrimagnetic", "vCPU_hours": 4.2, "longest_run": "Our DFT code, LDA relaxation (28 atoms, 196 k-points, spin-polarised, 8 steps): 5.0 min on 16 vCPUs (AMD EPYC)"}], "GGAs": [{"method": "AM05", "program": "VASP 6.6.1", "values": {"volume": 10.09, "a": 8.266}, "magnetic_order": "ferrimagnetic"}, {"method": "BLYP", "program": "our DFT code", "values": {"volume": 10.89, "a": 8.479}, "magnetic_order": "ferrimagnetic", "vCPU_hours": 0.84, "longest_run": "Our DFT code, BLYP single point (28 atoms, 64 k-points, spin-polarised, light settings): 43 s on 4 vCPUs (AMD EPYC)"}, {"method": "PBE", "program": "our DFT code", "values": {"volume": 10.53, "a": 8.387}, "magnetic_order": "ferrimagnetic", "vCPU_hours": 0.89, "longest_run": "Our DFT code, PBE single point (28 atoms, 64 k-points, spin-polarised, light settings): 1.8 min on 4 vCPUs (Intel Xeon)"}, {"method": "PBEsol", "program": "our DFT code", "values": {"volume": 10.06, "a": 8.258}, "magnetic_order": "ferrimagnetic", "vCPU_hours": 2.7, "longest_run": "Our DFT code, PBEsol single point (28 atoms, 108 k-points, spin-polarised, light settings): 2.1 min on 4 vCPUs (Intel Xeon)"}, {"method": "revPBE", "program": "our DFT code", "values": {"volume": 10.8, "a": 8.457}, "magnetic_order": "ferrimagnetic", "vCPU_hours": 0.98, "longest_run": "Our DFT code, revPBE relaxation (14 atoms, 6×6×6 k-mesh, spin-polarised, 5 steps): 1.7 min on 4 vCPUs (Intel Xeon)"}, {"method": "RPBE", "program": "our DFT code", "values": {"volume": 10.9, "a": 8.482}, "magnetic_order": "ferrimagnetic", "vCPU_hours": 0.74, "longest_run": "Our DFT code, RPBE relaxation (14 atoms, 6×6×6 k-mesh, spin-polarised, 5 steps): 94 s on 4 vCPUs (Intel Xeon)"}, {"method": "PBEsol, at 300 K with vibrations, on the crystal relaxed again in that", "program": "Our DFT code; the learned potential PET-OMat", "relaxed_again_from": "r²SCAN+U", "calculation": "quasi-harmonic phonons", "magnetic_order_of_its_ground_state": "ferrimagnetic", "notes": ["Learned potentials only chose its wavevectors and screened its stability."], "values": {"volume": 10.16}, "details": {"volume": "and 10.06 without them"}, "vCPU_hours": 52, "longest_run": "Our DFT code, PBEsol single point (56 atoms, 48 k-points, spin-polarised): 9.9 min on 16 vCPUs (Intel Xeon)", "notes_on_the_results": {"notes": ["Its relaxed structure has space group Imma."]}}], "GGAs with dispersion forces": [{"method": "BEEF-vdW", "program": "VASP 6.6.1", "values": {"volume": 10.78, "a": 8.451}, "magnetic_order": "ferrimagnetic"}, {"method": "optB86b-vdW", "program": "VASP 6.6.1", "values": {"volume": 10.29, "a": 8.322}, "magnetic_order": "ferrimagnetic"}, {"method": "optB88-vdW", "program": "VASP 6.6.1", "values": {"volume": 10.42, "a": 8.358}, "magnetic_order": "ferrimagnetic"}, {"method": "PBE+D3", "program": "our DFT code", "caution": "Some of these results are doubtful; see the notes after them.", "values": {"volume": 10.35, "a": 8.338}, "magnetic_order": "ferrimagnetic", "vCPU_hours": 1.0, "longest_run": "Our DFT code, PBE+D3 single point (28 atoms, 64 k-points, spin-polarised, light settings): 94 s on 4 vCPUs (Intel Xeon)"}, {"method": "rev-vdW-DF2", "program": "VASP 6.6.1", "values": {"volume": 10.32, "a": 8.33}, "magnetic_order": "ferrimagnetic"}, {"method": "revPBE+D3", "program": "our DFT code", "caution": "Some of these results are doubtful; see the notes after them.", "values": {"volume": 10.42, "a": 8.358}, "magnetic_order": "ferrimagnetic", "vCPU_hours": 0.76, "longest_run": "Our DFT code, revPBE+D3 single point (28 atoms, 64 k-points, spin-polarised, light settings): 78 s on 4 vCPUs (Intel Xeon)"}, {"method": "rVV10", "program": "VASP 6.6.1", "values": {"volume": 10.64, "a": 8.415}, "magnetic_order": "ferrimagnetic"}, {"method": "vdW-DF-cx", "program": "VASP 6.6.1", "values": {"volume": 10.19, "a": 8.294}, "magnetic_order": "ferrimagnetic"}, {"method": "vdW-DF2", "program": "VASP 6.6.1", "values": {"volume": 11.13, "a": 8.542}, "magnetic_order": "ferrimagnetic"}, {"method": "vdW-DF3-opt2", "program": "VASP 6.6.1", "values": {"volume": 10.26, "a": 8.314}, "magnetic_order": "ferrimagnetic"}], "meta-GGAs": [{"method": "LAK", "program": "VASP 6.6.1", "values": {"volume": 10.78, "a": 8.451}, "magnetic_order": "ferrimagnetic"}, {"method": "r²SCAN", "program": "our DFT code", "values": {"volume": 10.41, "a": 8.354}, "magnetic_order": "ferrimagnetic", "vCPU_hours": 1.1, "longest_run": "Our DFT code, r²SCAN single point (28 atoms, 64 k-points, spin-polarised, light settings): 58 s on 4 vCPUs (AMD EPYC)"}, {"method": "r²SCAN", "program": "VASP 6.6.1", "values": {"volume": 10.4, "a": 8.35}, "magnetic_order": "ferrimagnetic"}, {"method": "r²SCAN+D3", "program": "our DFT code", "caution": "Some of these results are doubtful; see the notes after them.", "values": {"volume": 10.34, "a": 8.334}, "magnetic_order": "ferrimagnetic", "vCPU_hours": 1.1, "longest_run": "Our DFT code, r²SCAN+D3 single point (28 atoms, 64 k-points, spin-polarised, light settings): 93 s on 4 vCPUs (Intel Xeon)"}, {"method": "r²SCAN+D4", "program": "our DFT code", "values": {"volume": 10.55, "a": 8.392}, "magnetic_order": "ferrimagnetic", "vCPU_hours": 1.3, "longest_run": "Our DFT code, r²SCAN+D4 relaxation (14 atoms, 7×7×7 k-mesh, spin-polarised, 17 steps): 79 s on 16 vCPUs (AMD EPYC)"}, {"method": "r²SCAN+rVV10", "program": "our DFT code", "values": {"volume": 10.33, "a": 8.332}, "magnetic_order": "ferrimagnetic", "vCPU_hours": 1.5, "longest_run": "Our DFT code, r²SCAN+rVV10 single point (28 atoms, 64 k-points, spin-polarised, light settings): 90 s on 16 vCPUs (Intel Xeon)"}], "functionals with a Hubbard U": [{"method": "PBE+U", "program": "our DFT code", "values": {"volume": 11.07}, "magnetic_order": "ferrimagnetic", "vCPU_hours": 3.0, "longest_run": "Our DFT code, PBE+U search for the lowest filling of the orbitals (14 atoms, 16 k-points, spin-polarised, light settings): 3.6 min on 4 vCPUs (AMD EPYC)", "notes_on_the_results": {"notes": ["Its relaxed structure has space group Imma."]}}, {"method": "r²SCAN+U", "program": "our DFT code", "values": {"volume": 10.74}, "magnetic_order": "ferrimagnetic", "vCPU_hours": 5.2, "longest_run": "Our DFT code, r²SCAN+U single point (14 atoms, 72 k-points, spin-polarised, light settings): 5.3 min on 4 vCPUs (Intel Xeon)", "notes_on_the_results": {"notes": ["Its relaxed structure has space group Imma."]}}], "hybrid functionals": [{"method": "B3LYP", "program": "our DFT code", "values": {"volume": 10.88, "a": 8.477}, "magnetic_order": "ferrimagnetic", "vCPU_hours": 54, "longest_run": "Our DFT code, B3LYP relaxation (14 atoms, 5×5×5 k-mesh, spin-polarised, 7 steps): 41 min on 16 vCPUs (Intel Xeon)"}, {"method": "HSE06", "program": "our DFT code", "values": {"volume": 10.64, "a": 8.414}, "magnetic_order": "ferrimagnetic", "vCPU_hours": 49, "longest_run": "Our DFT code, HSE06 single point with band energies (14 atoms, 5×5×5 k-mesh, bands at 8 k-points, spin-polarised): 41 min on 16 vCPUs (Intel Xeon)"}, {"method": "HSE06+D3", "program": "our DFT code", "caution": "Some of these results are doubtful; see the notes after them.", "values": {"volume": 10.46, "a": 8.367}, "magnetic_order": "ferrimagnetic", "vCPU_hours": 137, "longest_run": "Our DFT code, HSE06 single point with band energies (14 atoms, 5×5×5 k-mesh, bands at 10 k-points, spin-polarised): 37 min on 16 vCPUs (Intel Xeon)"}, {"method": "HSEsol", "program": "our DFT code", "values": {"volume": 10.35, "a": 8.337}, "magnetic_order": "ferrimagnetic", "vCPU_hours": 112, "longest_run": "Our DFT code, HSEsol single point (14 atoms, 5×5×5 k-mesh, spin-polarised): 57 min on 16 vCPUs (Intel Xeon)"}, {"method": "PBE0", "program": "our DFT code", "values": {"volume": 10.63, "a": 8.413}, "magnetic_order": "ferrimagnetic", "vCPU_hours": 45, "longest_run": "Our DFT code, PBE0 relaxation (14 atoms, 5×5×5 k-mesh, spin-polarised, 6 steps): 26 min on 16 vCPUs (Intel Xeon)"}, {"method": "r²SCAN0", "program": "our DFT code", "values": {"volume": 10.53, "a": 8.387}, "magnetic_order": "ferrimagnetic", "vCPU_hours": 39, "longest_run": "Our DFT code, r²SCAN0 relaxation (14 atoms, 5×5×5 k-mesh, spin-polarised, 6 steps): 25 min on 16 vCPUs (Intel Xeon)"}, {"method": "r²SCANh", "program": "our DFT code", "values": {"volume": 10.51, "a": 8.381}, "magnetic_order": "ferrimagnetic", "vCPU_hours": 51, "longest_run": "Our DFT code, r²SCANh relaxation (14 atoms, 5×5×5 k-mesh, spin-polarised, 6 steps): 23 min on 16 vCPUs (AMD EPYC)"}]}, "without_a_value": [{"methods": ["SCAN in VASP"], "why": "Our set-up doesn't run it."}, {"methods": ["revTPSS in VASP"], "why": "It gave no result. It was stopped before it finished."}, {"methods": ["r²SCAN-L in VASP"], "why": "Our set-up doesn't run it."}, {"methods": ["OFR2 in VASP"], "why": "Our set-up doesn't run it."}, {"methods": ["AFQMC on the volume"], "why": "Our set-up doesn't run it: As it's set up here, AFQMC walks closed shells at one k-point, so it takes only an insulator without moments, and this crystal isn't one."}], "notes_on_the_results": {"notes_on_several_methods": [{"methods": ["PBE+D3", "revPBE+D3", "r²SCAN+D3", "HSE06+D3"], "note": "D3's coefficients change steeply with this crystal's size, which may have given it a false cell, energy, modulus or magnetic order."}]}}